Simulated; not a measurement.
{"formula": "SrLaZnRuO6", "space_group": "Pc", "property": "electronic permittivity and Born charges", "method": {"name": "HSE06 perturbation theory, with the ions held, on the structure from r²SCAN, in its magnetic order", "program": "dft", "known_error": "In our tests of HSE06 on 15 magnetic insulators, beside four in which it gave no value or didn't finish, the electronic permittivity was typically 6% from the measured one, and no crystal's mean error was much over 10%, except in two compounds of Eu, whose values were 20 and 51% too high, but no tested crystal had a moment on a 4d or 5d metal."}, "notes": ["The indices and the reflectance, at normal incidence, hold well below the gap and above the vibrations, and the polarisability is by Clausius and Mossotti's relation. A single permittivity is a mean over directions, and the single index and the reflectance follow from the mean electronic permittivity. The principal indices are listed lowest first, and the birefringence is their spread.", "Tensors have x along a and y in the plane of a and b, and a Born tensor is that of the atom at its site's listed position, with a row for each direction of the field. An element's sites are numbered in the structure's order.", "The structure's stability wasn't tested in HSE06.", "The remaining notes are on the crystal's structure and ground state.", "r²SCAN can choose the wrong magnetic order, or give one to a crystal that really has none."], "caution": "Some of these results are doubtful; see the notes after them.", "structure": {"cell": {"a": 5.588, "b": 5.617, "c": 9.661, "beta": 125.26}, "sites": [["Sr", "2a", 0, 0.2193, 0], ["La", "2a", 0.4882, 0.2883, 0.5012], ["Zn", "2a", 0.7449, 0.2446, 0.2506], ["Ru", "2a", 0.2448, 0.2488, 0.75], ["O", "2a", 0.0073, 0.4623, 0.7838], ["O", "2a", 0.0833, 0.0323, 0.2892], ["O", "2a", 0.42, 0.4791, 0.2128], ["O", "2a", 0.4849, 0.0457, 0.7101], ["O", "2a", 0.5497, 0.2673, 0.9919], ["O", "2a", 0.9237, 0.2389, 0.5072]], "relaxed_in": "r²SCAN", "starting_structure": "a calculated one from the Materials Project"}, "values": {"electronic_permittivity": 5.31, "refractive_index": 2.31, "principal_refractive_indices": [2.292, 2.307, 2.316], "birefringence": 0.024, "reflectance_below_the_gap": 0.156, "electronic_polarisability_Å3_per_formula_unit": 17.4, "electronic_permittivity_tensor": [[5.34, 0, -0.05], [0, 5.32, 0], [-0.05, 0, 5.28]], "born_charges_e": [{"site": "Sr", "mean": 2.52, "tensor": [[2.57, 0.13, -0.09], [0.12, 2.51, -0.07], [0.08, -0.13, 2.48]]}, {"site": "La", "mean": 4.26, "tensor": [[4.41, 0.3, -0.35], [0.35, 4.2, -0.05], [0.2, -0.37, 4.19]]}, {"site": "Zn", "mean": 3.24, "tensor": [[3.23, 0.25, 0.37], [-0.23, 3.26, -0.01], [-0.33, -0.06, 3.23]]}, {"site": "Ru", "mean": 5.82, "tensor": [[5.86, 0.11, -0.11], [0.12, 5.76, 0.13], [-0.07, -0.03, 5.84]]}, {"site": "O1", "mean": -2.61, "tensor": [[-3.17, 0.99, 0.03], [0.95, -2.69, -0.41], [0.05, -0.28, -1.96]]}, {"site": "O2", "mean": -2.69, "tensor": [[-2.47, 0.95, 0.15], [0.96, -3.6, -0.72], [0.11, -0.6, -1.99]]}, {"site": "O3", "mean": -2.62, "tensor": [[-2.74, 0.99, 0.46], [0.99, -3.13, -0.19], [0.49, -0.12, -1.99]]}, {"site": "O4", "mean": -2.65, "tensor": [[-3.35, 0.84, 0.52], [0.96, -2.58, -0.08], [0.59, 0.04, -2.0]]}, {"site": "O5", "mean": -2.61, "tensor": [[-1.78, 0.04, -0.36], [0.11, -2.1, -0.21], [-0.4, -0.31, -3.95]]}, {"site": "O6", "mean": -2.67, "tensor": [[-2.55, 0.1, -0.61], [0.13, -1.62, -0.12], [-0.71, -0.07, -3.85]]}]}, "ground_state": {"method": "r²SCAN", "program": "dft", "energy_above_hull_meV_per_atom": 0, "magnetic_order": "antiferromagnetic"}, "notes_on_the_results": {"notes": ["Where the gap without exact exchange is narrow or closed, as it is here, HSE06's electronic permittivity can be far off.", "The remaining notes are on the crystal's structure and ground state.", "Without a U, the gap in r²SCAN of a compound with moments on an open d shell can be several times too narrow.", "The ground state leaves out spin–orbit coupling, which is strong on Ru, and can change or remove the moments, and with them the order and any gap."]}, "run_times": {"this_property": ["HSE06 single point (40 atoms, 12 k-points, spin-polarised): 66 s on 16 vCPUs (AMD EPYC).", "HSE06 DFPT permittivity and Born charges with their ground state (40 atoms, 12 k-points, further k-points of its own for the field's response, spin-polarised): 15 min on 32 vCPUs (AMD EPYC).", "Together these used 8.3 vCPU-hours."]}}